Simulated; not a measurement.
{"formula": "DyCo12B6", "space_group": "R-3m", "property": "plasma frequency and Fermi velocity", "method": {"name": "r²SCAN", "program": "Our DFT code and BoltzTraP2 26.3.1", "known_error": "In our tests on 28 metals, its plasma frequencies missed the measured ones by 13% in the median and were mostly too high, most of all in the magnets Fe and FeSn, at 1.7 and 2.6 times the measured."}, "notes": ["BoltzTraP2 interpolated the bands from 358 irreducible k-points. The sums over the Fermi surface are at 300 K, without spin–orbit coupling. The plasma frequency is Drude's, unscreened. All electrons are taken to have one mean free path λ, which isn't calculated. Correlations that make electrons heavier are left out.", "These are the figures of the magnetic order that is given, and can change much with that order.", "The remaining notes are on the crystal's structure and ground state.", "Dy is calculated as trivalent, with its 4f electrons held in the core, so their moment and levels are left out. Its PAW file is pslibrary's, regenerated with an added f projector that was set by agreement with VASP.", "r²SCAN puts the magnetic metals Cr, Fe and Co too low in energy beside many of their compounds, so one that has been made can seem unstable, most of all where that element is among its competing phases.", "r²SCAN can give a metal moments that are too large, or that the real one lacks, and can choose the wrong order."], "values": {"plasma_frequency_eV": 2.76, "rms_fermi_velocity_1e5_m_per_s": 2.2, "resistivity_times_mean_free_path_1e-16_ohm_m2": 16.9, "lowest_plasma_frequency_eV": 2.45, "highest_plasma_frequency_eV": 2.91, "resistivity_times_mean_free_path_along_best_axis_1e-16_ohm_m2": 16.8, "resistivity_times_mean_free_path_along_worst_axis_1e-16_ohm_m2": 17.3, "spin_polarisation_of_current_percent": 54}, "structure": {"cell": {"a": 9.337, "c": 7.352}, "sites": [["Dy", "3a", 0, 0, 0], ["Co", "18g", 0.3675, 0, 0.5], ["Co", "18h", 0.0906, 0.9094, 0.3668], ["B", "18h", 0.1494, 0.8506, 0.6197]], "relaxed_in": "r²SCAN", "starting_structure": "a calculated one from the Materials Project"}, "ground_state": {"method": "r²SCAN", "program": "our DFT code", "energy_above_hull_meV_per_atom": 23, "magnetic_order_without_4f_moments": "ferromagnetic"}, "notes_on_the_results": {"notes": ["The plasma frequency is 2.91 eV in the ab plane and 2.45 along c, with a root mean square of 2.76.", "The resistivity times λ is 16.8 × 10⁻¹⁶ Ω m² in the ab plane and 17.3 along c, with a harmonic mean of 16.9.", "The mean plasma frequency is 2.42 eV for the majority spin and 1.33 eV for the minority spin, which add in squares. In these sums the two spins have 0.20 and 0.38 states per eV and atom, with root-mean-square velocities of 3.27 and 1.31 × 10⁵ m/s. With one relaxation time, the current's spin polarisation is 54%, in favour of the majority spin."]}, "run_times": {"this_property": ["Our DFT code, r²SCAN single point with band energies, 6 runs (19 atoms, 1,024 k-points, spin-polarised): from 43 s (bands at 55 k-points) to 86 s (bands at 320 k-points) on 16 vCPUs (AMD EPYC), summing to 6.0 min.", "BoltzTraP2, band interpolation and Boltzmann transport, 3 runs (19 atoms): from 8 s (22 bands, 55 irreducible k-points) to 9 s (23 bands, 358 irreducible k-points) on 4 vCPUs (AMD EPYC), summing to 25 s.", "Together these used 97 vCPU-minutes."]}}